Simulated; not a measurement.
{"formula": "Y4ZnN2S", "space_group": "P-6m2", "property": "orbital make-up of the electronic states", "method": {"name": "r²SCAN, with Löwdin's projections of the states", "program": "our DFT code", "known_error": "In our tests on 61 crystals, our DFT code and VASP agreed within 0.05 eV on a centre and 1 point on a share nine times in ten, but another choice of orbitals often changes a share by 10 to 60% of itself, and typically moves a centre by 0.1 eV, or by 0.3 for an early metal's d and 0.7 for a metal's p."}, "notes": ["Our DFT code projects the states on free atoms' orbitals, made orthogonal by Löwdin's method, and our own script averages over energy, so counts and shares are approximate.", "A shell's centre is the mean energy of the middle 80% of its filled states, over all its element's atoms, and its marks are the means around their 10% and 90% points. Its count includes its share of the bonds, so a formally empty shell has one too.", "What a shell has below the lowest energy that is counted, as in the 2s bands of N, O and F, is left out, so its count can be short.", "In our tests against measurement (in arXiv:1505.05245 and arXiv:2007.11150), r²SCAN put the d states of Zn and Cd 1.6 to 3.2 eV too high.", "Energies are from the Fermi level, and states are counted down to −12 eV, or −17 for Zn 3d. A shell may have gaps between its marks, so its centre is a mean and needn't be a level. Weight in a distant band can pull a mark far out, and the centre too.", "Densities of states are of both spins, and are converged to about 5%, except beside narrow peaks and in dips. Those at the Fermi level are averaged over about 0.1 eV, so beside a steep edge they take in its tail.", "The rest of the states lies in shells that aren't named, such as most elements' outer s, or in no orbital, as between the atoms. Most metals' empty p shells aren't projected on, so their neighbours' counts and shares take in part of that weight.", "The d shell of Y is wide enough to take in part of the neighbours' states, so its weight in the filled states and at the Fermi level can be too high."], "structure": {"cell": {"a": 3.587, "c": 13.501}, "sites": [["Y", "2g", 0, 0, 0.36], ["Y", "2h", "1/3", "2/3", 0.163], ["Zn", "1a", 0, 0, 0], ["N", "2i", "2/3", "1/3", 0.2706], ["S", "1d", "1/3", "2/3", 0.5]], "relaxed_in": "r²SCAN", "starting_structure": "a calculated one from the Open Quantum Materials Database"}, "values": {"filled_shells": {"Y 4d": {"electrons_per_atom": 1.8, "centre_eV": -2.76, "lower_mark_eV": -5.2, "upper_mark_eV": -0.4}, "Zn 3d": {"electrons_per_atom": 9.9, "centre_eV": -7.21, "lower_mark_eV": -7.3, "upper_mark_eV": -7.1}, "N 2p": {"electrons_per_atom": 4.1, "centre_eV": -3.68, "lower_mark_eV": -4.5, "upper_mark_eV": -3.2}, "S 3p": {"electrons_per_atom": 4.7, "centre_eV": -4.6, "lower_mark_eV": -5.9, "upper_mark_eV": -3.1}}, "states_at_the_fermi_level_per_eV_per_atom": 0.28, "mean_states_per_eV_per_atom_in_ranges_from_the_fermi_level": {"−1.5 to 0 eV": 0.33, "−0.3 to 0 eV": 0.24, "0 to 0.3 eV": 0.45, "0 to 1.5 eV": 0.38}, "shares_at_the_fermi_level_percent": {"Y 4d": 77, "N 2p": 4, "S 3p": 1, "Zn 3d": 1, "the rest": 17}, "states_at_the_fermi_level_per_eV_per_atom_of_its_element": {"Y 4d": 0.43, "Zn 3d": 0.014, "N 2p": 0.044, "S 3p": 0.028}}, "ground_state": {"method": "r²SCAN", "program": "our DFT code", "energy_above_hull_meV_per_atom": 113, "magnetic_order": "none"}, "notes_on_the_results": {"notes": ["Within 1.5 eV of the Fermi level the density of states, per eV and atom and averaged over about 0.1 eV, is highest (0.75) at −0.75 eV. It stays above half of that from −0.93 to −0.33 eV. Within 1.5 eV of the Fermi level it is lowest (0.066) at the lower end of that range."]}, "run_times": {"this_property": ["Our DFT code, r²SCAN single point with density of states (8 atoms, 363 k-points, 2,205-point k-mesh for the density of states): 1.9 min on 4 vCPUs (Intel Xeon)."]}}